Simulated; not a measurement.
{"formula": "Cu2HgSnTe2Se2", "space_group": "C2", "property": "point defect", "of": {"defect": "Sn vacancy"}, "method": {"name": "HSE06 supercell at one k-point, with the atoms held where r²SCAN+rVV10 left them after a search in PBEsol, and corrected for its size", "program": "VASP 6.6.1, with our DFT code for the band gap and the permittivities, and pydefect 0.10.1 for the correction", "known_error": "This sort of defect wasn't checked systematically, but donors' levels deeper than 0.1 eV were 0.3 eV from measured ones on average, and anion vacancies' 0.5 eV; those tests had no host whose gap r²SCAN closes."}, "notes": ["The remaining notes are on the crystal's structure and ground state.", "r²SCAN+rVV10 puts Cu's and Ag's filled d levels too high, so such a compound's gap is typically 0.6 to 1.1 eV too narrow, and can close."], "caution": "Some of these results are doubtful; see the notes after them.", "structure": {"cell": {"a": 13.254, "b": 6.028, "c": 6.018, "beta": 116.4}, "sites": [["Cu", "4c", 0.2499, 0, 0.2766], ["Hg", "2a", 0, 0.4976, 0], ["Sn", "2b", 0, 0.0284, 0.5], ["Te", "4c", 0.1451, 0.7609, 0.8873], ["Se", "4c", 0.14, 0.2514, 0.3918]], "relaxed_in": "r²SCAN+rVV10", "starting_structure": "a calculated one from the Open Quantum Materials Database"}, "values": {"host_band_gap_eV": 0.37, "stable_charges": [2, 1, 0], "further_charges_may_be_stable": true, "transition_levels": [{"charges": "+2/+1", "above_valence_band_eV": 0.31, "below_conduction_band_eV": 0.06}, {"charges": "+1/0", "above_valence_band_eV": null, "below_conduction_band_eV": null}]}, "ground_state": {"method": "r²SCAN+rVV10", "program": "our DFT code", "energy_above_hull_meV_per_atom": 23, "magnetic_order": "none"}, "notes_on_the_results": {"notes": ["Charges from +2 to −4 were calculated, in a supercell of 48 atoms whose images lie 11.2 Å apart. There, at one mean-value k-point, away from Γ, VASP relaxed 37 defect structures with PBEsol, and then, with r²SCAN+rVV10, the best at each charge that the defect held. A relaxation stops, often at its first step in the second functional, once it is predicted to gain under 4 meV more in the first or 8 meV in the second, and that gain is counted. One that runs out of steps may have up to 50 meV left. The size correction (after Kumagai and Oba) uses a static permittivity of 17 to 20 by axis, from our DFT code's perturbation theory with r²SCAN. That functional gives this crystal next to no gap, so the permittivity is a rough one, from a coarse k-mesh that avoids the points of high symmetry.", "VASP then ran HSE06 on six of the defect's structures and on the perfect cell, with the atoms held. Those are the states that were stable in r²SCAN or might become so, and the hybrid hasn't tested any other charge. The valence-band top is the perfect cell's highest level, moved by r²SCAN's step from its k-point to the true top, and the gap of 0.4 eV is HSE06's by our DFT code. Spin–orbit coupling is left out, and may narrow that gap by up to a few tenths of an eV.", "As the Fermi level rises through the gap, the defect's charge goes from +2 to +1, then 0. (+2/+1) lies 0.31 eV above the valence-band top and 0.06 eV below the conduction-band bottom. (+1/0) isn't settled: at a charge of 0, a further electron may well be held like the one before it, but this method can't show by how much. It isn't known whether the defect can turn negative.", "Counting from the valence-band top, the study from r²SCAN+rVV10's energies, in the same gap, has (+2/−2) unsettled at 0.36 eV. Not all of that study's levels are settled.", "At a charge of +1, with one unpaired electron and 69% of the atoms' spin on two Se and one Te, one Te atom nearby moves 2.7 Å, into the empty site, and then has 2 Se at 2.72 to 2.77 Å and 1 Te at 2.84 Å. At a charge of +2, one Te atom nearby moves 2.5 Å, into the empty site, and then has 2 Se at 2.65 Å and 1 Te at 2.86 Å.", "At a charge of −2 or above, the vacancy's holes can bond the anions around it in many ways. So further starting structures brought those anions together, or moved one towards the empty site. The most promising new structures, if any, were also relaxed in r²SCAN+rVV10, and count where it finds them clearly lower. A still lower one isn't ruled out. Not every starting structure settled in the search for a distortion that traps an electron at a charge of +2, so a lower state at a charge of +1 may have been missed.", "These further numbers aren't settled. By HSE06's own states, at +2, +1, 0, −2, −3 and −4, (+1/0) lies 0.13 eV inside the conduction band.", "At a charge of +1 and +2 it has in effect become Te on Sn's site beside a vacancy of Te. No barrier to that change was calculated, so a plain vacancy may persist, with other levels. Only the nearest neighbours are listed, so longer bonds may be left out.", "In r²SCAN+rVV10 the crystal's bands meet or nearly do, so its step to the valence-band top is rough."]}, "run_times": {"this_property": ["Our DFT code, r²SCAN single point, 2 runs (8 atoms): 18 s (50 k-points) and 82 s (432 k-points) on 4 vCPUs (Intel Xeon Platinum 8488C).", "Our DFT code, r²SCAN single point with band energies, 3 runs (8 atoms): from 15 s (5×5×5 k-mesh, bands at 4 k-points) to 2.2 min (200 k-points, bands at 296 k-points) on 4 vCPUs (Intel Xeon), summing to 2.8 min.", "Our DFT code, r²SCAN single point with band energies (8 atoms, 200 k-points, bands at 10 k-points): 6 s on 16 vCPUs (AMD EPYC).", "Our DFT code, HSE06 single point with band energies, 3 runs (8 atoms, 75 k-points): from 2.5 min (bands at 2 k-points) to 3.4 min (bands at 5 k-points) on 16 vCPUs (AMD EPYC), summing to 8.8 min.", "Our DFT code, HSE06 single point (8 atoms, 75 k-points): 73 s on 16 vCPUs (AMD EPYC).", "Our DFT code, r²SCAN DFPT permittivity and Born charges with their ground state (8 atoms, 42 k-points): 3.0 min on 16 vCPUs (AMD EPYC).", "Our DFT code, r²SCAN DFPT Γ-point phonons with their ground state (8 atoms, 42 k-points): 78 min on 4 vCPUs (Intel Xeon 6975P-C).", "pydefect, finite-size charge corrections, 37 runs: 2 to 3 s each on 4 vCPUs, summing to 92 s.", "Its runs, timed or not, include those on the perfect crystal, and the semilocal search for the defect's structures."]}}